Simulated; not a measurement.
{"formula": "CuAuF4", "space_group": "P-1", "property": "refractive index and optical absorption", "method": {"name": "r²SCAN by independent particles, moved to HSE06's gap, without excitons, local fields, phonons or spin–orbit coupling", "program": "dft", "known_error": "We have no test on magnets, and in our tests on 54 other crystals with direct gaps over 1.2 eV, it missed the refractive index measured below the gap by 3% on average."}, "notes": ["Spin–orbit coupling, which is left out, narrows the band gap by an estimated 0.09 eV, and may move the onsets by as much.", "The onsets share the error of HSE06's gap. In our tests on 44 magnetic insulators of 3d metals, HSE06 missed the measured gap, mostly an edge of absorption, by 0.7 eV on average, and was usually too wide.", "The remaining notes are on the crystal's structure and ground state.", "r²SCAN can choose the wrong magnetic order, or give one to a crystal that really has none."], "caution": "Some of these results are doubtful; see the notes after them.", "structure": {"cell": {"a": 5.341, "b": 5.579, "c": 6.083, "alpha": 69.4, "beta": 81.3, "gamma": 87.87}, "sites": [["Cu", "1a", 0, 0, 0], ["Cu", "1e", 0.5, 0.5, 0], ["Au", "2i", 0.2351, 0.6216, 0.5415], ["F", "2i", 0.1774, 0.9488, 0.2601], ["F", "2i", 0.2434, 0.2724, 0.825], ["F", "2i", 0.2687, 0.4474, 0.2771], ["F", "2i", 0.2753, 0.7527, 0.8265]], "relaxed_in": "r²SCAN", "starting_structure": "a calculated one from the Alexandria database"}, "values": {"refractive_index_at_long_wavelengths": 1.9, "electronic_permittivity": 3.62, "refractive_index_at_589_nm": 2.04, "refractive_index_at_589_nm_by_polarisation": {"at 16° from a": 1.81, "at 18° from b": 2.03, "nearly perpendicular to the ab plane": 2.26}, "birefringence_at_long_wavelengths": 0.336, "birefringence_at_589_nm": 0.453, "abbe_number": 6.1, "onset_of_direct_absorption_at_1_per_μm_eV": 2.87, "onset_above_band_gap_eV": 0.21, "onset_of_direct_absorption_at_10_per_μm_eV": 2.94, "direct_absorption_at_589_nm_per_μm": 0, "efficiency_of_an_ideal_solar_cell_0.5_μm_thick_by_direct_absorption_percent": 5.6}, "ground_state": {"method": "r²SCAN", "program": "dft", "energy_above_hull_meV_per_atom": 101, "magnetic_order": "antiferromagnetic"}, "notes_on_the_results": {"notes": ["Every transition is moved up by 1.78 eV, which makes the least direct gap 2.87 eV, as in HSE06. The band gap in HSE06 is 2.66 eV, and without phonons nothing is absorbed between the two.", "The transition across r²SCAN's least direct gap is weak: its Kane energy 2|p|²/m is 0.12 eV, as a mean over polarisations. No transition at that point up to 3.0 eV higher has a mean Kane energy of 1 eV. But absorption is strong just above that gap, so the transition across the least direct gap doesn't describe the edge.", "Some polarisation reaches 1 per μm at 2.87 eV, and at 3.07 eV all of them do, a spread of 0.21 eV. The first polarisation lies at 33° from b and the last at 14° from a, 88° apart.", "Up to 10 eV, the mean ε₂, smoothed by 0.1 eV, has peaks of 6.1 at 3.5 eV, 2.5 at 4.7 eV and 2.3 at 7.4 eV.", "Sunlight (AM1.5G) offers 4.4 mA/cm² above the band gap of 2.66 eV, of which a film 500 nm thick on a mirror, with no reflection at its front, absorbs 2.6 by direct transitions. With only the radiative loss of a perfect absorber with that gap, a film's efficiency would be 5.6%. That is as uncertain as the absorption near the edge.", "The shift exceeds the gap that it corrects, so the strength of the absorption near the edge is uncertain. Where that absorption is strong, the index is uncertain too, even at long wavelengths. In a magnet one shift for all transitions is crude, and those within an ion's own shell, which colour many such crystals, are missing. If p, d or f levels of Au form a band edge, spin–orbit coupling mixes them, which can brighten a weak or forbidden transition, though not one that parity forbids, and can shrink the spread between polarisations.", "The remaining notes are on the crystal's structure and ground state.", "The crystal's relaxation began in space group C2/c with 12 atoms in the primitive cell, and didn't keep that symmetry.", "Without a U, the gap in r²SCAN of a compound with moments on an open d shell can be several times too narrow."]}, "run_times": {"this_property": ["HSE06 single point with band energies (24 atoms, 24 k-points, bands at 5 k-points, spin-polarised): 71 s on 16 vCPUs (AMD EPYC).", "r²SCAN single point with independent-particle optics (24 atoms, 128 k-points, 32-point k-mesh for the optics, 204 bands, k·p interpolation between the k-points, spin-polarised): 71 s on 16 vCPUs (AMD EPYC).", "r²SCAN single point with independent-particle optics (24 atoms, 128 k-points, 1 k-point for the optics, 31 empty bands, spin-polarised): 62 s on 16 vCPUs (AMD EPYC).", "Together these used 54 vCPU-minutes."]}}